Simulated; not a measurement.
{"film": "amorphous Ga–Zn oxide (Ga:Zn = 1:2)", "defect": "an added H₂ molecule", "series": "H₂ molecules in amorphous Ga–Zn oxide (Ga:Zn = 1:2), from site to site", "method": "Plane-wave PAW DFT in our DFT code, at the one k-point (¼, ¼, ¼) and at the film's own fixed lattice. r²SCAN found the structures, with the middle of a smooth cutoff at 330 eV in the searches and then at 540 eV. HSE06, DD-PBE0 and HISS are single points at those structures, at 510 eV. DD-PBE0 has 1/ε∞ = 0.302 of exact exchange, by the film's calculated ε∞, and HISS is a double range-separated hybrid. An even number of electrons was relaxed without spin, and then tested for a lower magnetic state in r²SCAN, but in the hybrids only at saddles with a narrow gap. \"HSE06, relaxed\" is no single point, but has each structure converged again in HSE06. At each charge DFT relaxed starting structures about the site, and for a full shell that stayed there a learned potential proposed more. The lowest form at the site was taken, which needn't be the lowest in the cell. Where hops were searched, it then settled, step by step, into any lower minimum that it reaches with its electrons kept, either over less than 0.2 eV or, if that minimum is no hop away, by a way no higher than its lowest hop. Values are for the settled form unless they say otherwise. Only intact H₂ was searched, and a split pair may lie lower. Its turning is treated as a harmonic vibration, which is crude in a wide void. A formation energy has the Fermi level at the conduction edge, counts O from ½O₂ and H from ½H₂ at rest, and has Kumagai and Oba's correction for a charge's images. A level (q/q′) is the Fermi level at which those charges tie. Levels are counted from the same method's conduction edge in the perfect cell, with its atoms at rest, so a negative one is in the gap and a positive one in the band. That edge is at Γ, from a 2×2×2 mesh. Electrons that spread over more than a quarter of the atoms are the band's, and give no value. Atoms' shares and charges, lengths and harmonic wavenumbers are r²SCAN's. A free energy adds the ideal gas and three modes for each atom that comes or goes, and no other change in the film's vibrations or edges. To see whether the glass itself had relaxed, each full shell's form was undone, with any missing O put back in the best of up to 25 holes. A form one hop away wasn't, and may include such a gain. It's the end of one of the lowest few hops, and others may end lower. In, Ga and Zn count as bonded to O within 2.65, 2.35 and 2.5 Å, and to H within 2.45, 2.2 and 2.25. A bond to O is broken or made if it passes that by 0.15 Å on both sides. Coordinates are in Å from the O, the vacant site, the H or the middle of two H.", "film's_making": "The film is modelled by 7 cubic, periodic and stoichiometric cells of 156 atoms, with no surface and no hydrogen of their own. A learned potential cooled each from a melt, at 30 K/ps from 1,900 to 700 K, at no pressure. Most compositions were cooled more slowly, but those like this one then tend to crystallise. 1 more of this film's cells was dropped for beginning to crystallise. r²SCAN relaxed the cells to zero pressure, though a cube keeps a shear stress of about 1 GPa, and aged them: it put a vacancy (neutral, and +2) or a proton at each O, or a hydride beside each metal atom, relaxed, undid that and relaxed again, and kept any form that was over 0.04 eV lower with no O–O or metal–metal bond. A wider search can still find lower ones. A sputtered or ALD film isn't made so, and its structure may differ.", "known_errors": "At 34 sites r²SCAN's search was repeated with twice the effort and another seed. Of their 60 forms, 49 kept their energy within 0.05 eV. Seven came out lower, by up to 0.4 eV (about 30% of r²SCAN's gap), and four higher, by up to 0.75. Forms in five compositions were relaxed again in cells eight times as large, in r²SCAN at the lower cutoff and with no new search. Some bare vacancies then gave their electrons to the band, and fell by 0.4 to 1.5 eV (30% of r²SCAN's gap or more), so the small cell can hold forms that a film wouldn't. They were all three neutral ones whose filled level lay within 0.3 eV of the conduction edge, three of 13 from there to 0.7, and seven of nine at +1 within 0.6, but none of 13 deeper forms. With electrons kept at the defect, 39 levels moved by 0.05 eV (root mean square; 4% of that gap), and 81 formation energies by 0.06, but 20 others, in which more than five atoms move over 0.5 Å, by 0.18 (15%). At the same structures, 16 r²SCAN levels differed in VASP by 0.04 eV, and 40 formation energies by 0.07 (root mean squares; 3 and 5% of the gap). From each method's conduction edge, 29 levels lay on average 0.57 eV higher in r²SCAN than in the RPA with G₀W₀'s edge, and 0.40 higher in HSE06 (19 and 14% of G₀W₀'s gap). DD-PBE0's and HISS's differed from the RPA's by 2 and 5% of it (root mean squares), though their gaps are 17% wider.", "lab_check": "We found no measured energy of H₂ in such a film, so that is unchecked. In crystalline ZnO, r²SCAN's harmonic H–H stretch was 1.4% under the one that measured lines imply.", "cell": {"atoms": "Ga24 Zn48 O84", "side_Å": 12.56, "film's_density_g/cm³": 5.14}, "site": "cell 4, site 80, an O that was chosen beside its cell's widest void", "cell's_gap_eV": {"r²SCAN": 1.69, "HSE06": 2.92, "DD-PBE0": 4.14, "HISS": 3.82, "HSE06, relaxed": 2.95}, "charges": [{"charge": "0", "starting_structures": "33, of which 4 went to another place or bonding", "hydrogen_is": "H₂", "hydrogen": [{"nearest_O_Å": 2.64, "other_H_Å": 0.748, "Bader_charge_e": 0.02}, {"nearest_O_Å": 2.976, "other_H_Å": 0.748, "Bader_charge_e": -0.03}], "from_the_chosen_site_Å": 3.17, "film's_change": {"furthest_move": "Zn by 0.04 Å"}, "atoms_within_3.5_Å_xyz": "H -0.34 -0.14 0.05; H 0.34 0.14 -0.05; Zn 0.52 0.26 2.82; O -2.05 -2.05 0.69; O 0.69 -2.88 1.13; O -2.27 1.66 -1.51; O 0.38 2.11 2.44; O 0.84 1.28 -2.89; O 2.39 0.18 2.26; O 3.08 1.30 -0.15; Zn 2.26 2.05 1.45; Ga -0.85 2.05 -2.67; Ga -0.84 -3.37 0.25", "H's_wavenumbers_cm⁻¹": [4319, 394, 239, 211, 208, 122], "formation_energy_eV": {"r²SCAN": -0.09, "HSE06": -0.01, "DD-PBE0": -0.01, "HISS": -0.03, "HSE06, relaxed": -0.01}, "to_add_for_a_free_energy_eV": {"for its H, against 0.05 bar of H₂": {"100 °C": 0.49, "250 °C": 0.66, "400 °C": 0.82}}}], "repeats": [{"method": "r²SCAN in VASP 6.6.1, with its usual PAW potentials (In_d, Ga_d, Zn, O and H), at 600 eV and at the same k-point and structures. Where a filled level lies within 0.5 eV of the conduction edge, the lower of a singlet and a triplet is taken. A charged cell's PBEsol start warns of BRMIX, as it begins from neutral atoms. The gases, the alignment, the gap and the edge are VASP's own, the last two from a run at Γ alone.", "cell's_gap_eV": 1.65, "formation_energy_by_charge_eV": {"0": -0.08}}], "note_on_the_runs": "A run of rough relaxations has up to four, with the time of all and the steps of the longest.", "run_times": ["rough r²SCAN relaxations of a search, in our DFT code, 11 runs (156 to 158 atoms): 62 to 2,222 s each on 4 vCPUs (AMD EPYC, Intel Xeon).", "relaxations with a learned potential, and not DFT (158 atoms): 4 s on one shared H100.", "r²SCAN relaxation and single point, in our DFT code, 2 runs (156 to 158 atoms): 330 to 750 s each on 8 vCPUs (Intel Xeon).", "single points in HSE06, DD-PBE0, HISS, with the search for lower states, in our DFT code, 2 runs (156 to 158 atoms): 38 s each on one H100.", "HSE06 relaxation and single point, in our DFT code, 2 runs (156 to 158 atoms): 20 to 22 s each on one H100.", "r²SCAN force constants by finite differences, in our DFT code (158 atoms): 241 s on 8 vCPUs (AMD EPYC).", "the molecule H₂ in each method, in our DFT code (2 atoms): 42 s on one H200.", "single points in r²SCAN, HSE06, DD-PBE0, HISS, with the search for lower states, in our DFT code (156 atoms): 116 s on one H100.", "single points in HSE06, with the search for lower states, in our DFT code (156 atoms): 33 s on one H100."]}